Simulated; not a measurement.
{"material": "amorphous Si₆₂Al₃₈ oxynitride with 43% N", "family": "silicate glasses and oxynitrides", "design": {"base": "Al", "second": "Si", "second_percent": 62, "third": null, "third_percent": 0, "fourth": null, "fourth_percent": 0, "nitrogen": 43}, "nominal_atomic_percent": {"Al": 15.26, "N": 25.73, "O": 34.11, "Si": 24.9}, "method": "One cell of this glass, which learned potentials quenched from the melt and DFT then relaxed. One cell's values scatter about the glass's. Springs kept the hot anions from pairing. So fast a quench leaves more disorder than a real glass has, and the composition may really crystallise or unmix. VASP then calculated the cells in r²SCAN+rVV10 at one k-point, without spin. A cell counts as relaxed if no force is over 0.15 eV/Å. A learned potential proposes how the ions follow a strain or a field, and directions in which it slides are pinned. That can leave one cell's modulus a fifth too high. The moduli are Voigt's averages, an upper bound. Neighbours are counted within 1.32 times the cation's usual distance to its three nearest anions, and their means are over the cations. The mean bond length averages each kind of bond's median. The formation energy is from the elements' crystals and molecules, whose runs had their own cutoff and k-meshes, with no correction. The electrons' responses are plain r²SCAN's. The spectrum is of independent electrons on a finer mesh, with the empty bands raised by HSE06's shift. Tauc's line is fitted where α is 30,000 to 200,000 per cm, and no gap is given where it ends well below the cells' lowest transitions. The index is at 633 nm, from ε∞ in a finite field, with that spectrum's dispersion.", "check_against_measurements": {"summary": "Against measurements on dense films and bulk glasses of oxides and oxynitrides, this method's mean error, and its root-mean-square error in a change, were: density 1% low and 5% (45 cases); Young's modulus 18% low and 21% (29 cases); index 1% high and 3% (34 cases); dielectric constant κ 3% low and 37% (76 cases); Tauc gap 13% low and 23% (31 cases, and 1 with no value). Over amorphous materials of all sorts, they were 1% high and 2% for 50 bond lengths, and 1% high and 13% for 53 coordination numbers. No formation energy or thermal conductivity was compared.", "properties": {"density": {"bar": "met", "least_change_taken_as_resolved": "12%"}, "Young's modulus": {"bar": "missed, with an error in a change of 21% (23% among films), against a bar of 11% and 64% for predicting no change", "least_change_taken_as_resolved": "26%"}, "refractive index": {"bar": "missed, with an error in a change of 4.1% among films, against a bar of 3.5% and 19% for predicting no change", "least_change_taken_as_resolved": "7%"}, "dielectric constant κ": {"bar": "missed, with an error in a change of 37% (45% among films), against a bar of 15% and 90% for predicting no change", "least_change_taken_as_resolved": "45%"}, "Tauc gap": {"bar": "missed, with an error in a change of 23%, against a bar of 9% and 39% for predicting no change", "least_change_taken_as_resolved": "26%"}, "mean bond length": {"bar": "missed, with an error in a change of 2.7% among films, against a bar of 2% and 22% for predicting no change", "least_change_taken_as_resolved": "4%"}, "mean coordination number": {"bar": "missed, with an error in a change of 13% (15% among films), against a bar of 10% and 69% for predicting no change", "least_change_taken_as_resolved": "17%"}}}, "atoms_in_the_cell": {"Al": 15, "N": 25, "O": 33, "Si": 24}, "density_g_per_cm3": 2.971, "youngs_modulus_gpa": 158.24, "mean_coordination": 4.051, "mean_bond_length_angstrom": 1.741, "formation_energy_ev_per_atom": -2.182, "static_dielectric_constant": 8.118, "refractive_index": 1.8, "tauc_gap_ev": 5.502, "bulk_modulus_gpa": 115.453, "shear_modulus_gpa": 62.223, "electronic_dielectric_constant": 3.176, "hse06_gap_between_levels_at_gamma_ev": 4.714, "failures": [], "structure_from_the_learned_potential": {"cubic_cell_side_angstrom": 10.311, "positions_angstrom": {"Al": [[0.208, 4.106, 4.67], [2.656, 3.128, 3.22], [5.265, 1.556, 10.286], [5.079, 4.342, 4.716], [7.022, 0.243, 8.037], [6.281, 8.796, 2.491], [2.256, 0.296, 8.355], [8.197, 5.263, 5.919], [6.006, 7.072, 7.458], [0.174, 7.274, 4.61], [5.853, 1.043, 3.101], [2.763, 7.713, 8.728], [1.094, 4.467, 8.017], [9.239, 4.265, 9.6], [4.691, 7.555, 4.435]], "N": [[7.639, 6.739, 6.683], [10.141, 3.153, 8.351], [9.767, 8.551, 5.715], [4.301, 3.877, 3.106], [3.044, 1.908, 7.573], [2.586, 4.269, 9.066], [1.337, 10.019, 4.359], [0.951, 0.846, 9.619], [9.332, 3.02, 3.493], [9.736, 0.341, 2.392], [3.388, 1.648, 0.005], [2.32, 2.177, 4.734], [1.32, 2.443, 1.802], [6.985, 4.726, 4.541], [8.632, 3.378, 6.027], [0.157, 7.975, 2.854], [1.76, 4.386, 6.185], [4.486, 3.329, 6.067], [6.043, 0.172, 9.532], [4.865, 9.053, 1.189], [4.87, 4.555, 0.243], [5.865, 0.832, 6.725], [2.008, 9.933, 1.647], [5.911, 9.664, 4.067], [5.204, 2.811, 8.744]], "O": [[1.307, 4.432, 3.284], [3.514, 8.285, 3.363], [8.54, 6.191, 2.754], [5.654, 2.262, 1.546], [8.525, 1.301, 8.298], [1.197, 7.965, 9.341], [7.456, 9.318, 6.926], [9.439, 7.045, 0.379], [2.81, 6.659, 7.348], [9.726, 5.661, 5.048], [3.495, 6.809, 9.989], [9.189, 2.194, 0.636], [6.059, 7.023, 3.264], [5.566, 5.424, 7.959], [10.205, 5.681, 8.672], [7.006, 0.3, 1.961], [10.095, 4.569, 0.824], [3.511, 9.355, 8.952], [10.031, 1.094, 6.213], [1.51, 9.747, 7.073], [2.417, 5.038, 1.247], [9.158, 8.142, 8.347], [5.703, 7.935, 8.932], [6.7, 4.655, 1.973], [1.799, 6.852, 4.935], [3.819, 0.646, 3.073], [3.793, 10.275, 5.594], [5.17, 8.17, 6.102], [4.154, 5.907, 5.125], [6.697, 2.128, 4.15], [7.504, 4.294, 9.453], [8.826, 10.113, 10.229], [8.001, 8.498, 1.844]], "Si": [[3.347, 5.273, 10.244], [2.816, 0.56, 4.481], [5.923, 4.41, 9.136], [7.9, 3.117, 4.44], [9.878, 2.053, 2.203], [0.738, 9.579, 2.808], [4.91, 2.111, 7.147], [5.29, 3.873, 1.751], [7.063, 5.699, 3.124], [1.087, 4.255, 1.63], [10.12, 7.257, 9.24], [8.419, 10.085, 1.467], [5.417, 9.832, 5.677], [9.603, 1.167, 9.668], [3.393, 2.807, 9.052], [3.556, 9.387, 2.188], [2.818, 2.969, 6.136], [0.451, 9.926, 5.882], [9.244, 7.365, 1.917], [2.641, 5.974, 5.925], [5.061, 9.147, 9.759], [9.359, 2.282, 7.129], [1.917, 1.107, 0.694], [8.554, 8.146, 6.836]]}}, "structure_relaxed_by_dft": {"cubic_cell_side_angstrom": 10.303, "positions_angstrom": {"Al": [[0.199, 4.105, 4.668], [2.649, 3.125, 3.214], [5.272, 1.561, 10.281], [5.068, 4.352, 4.713], [7.02, 0.242, 8.038], [6.283, 8.774, 2.494], [2.248, 0.287, 8.34], [8.187, 5.258, 5.922], [5.992, 7.058, 7.453], [0.159, 7.265, 4.586], [5.839, 1.025, 3.105], [2.751, 7.717, 8.731], [1.098, 4.475, 8.011], [9.23, 4.245, 9.6], [4.696, 7.557, 4.442]], "N": [[7.621, 6.734, 6.675], [10.139, 3.149, 8.342], [9.723, 8.557, 5.664], [4.294, 3.878, 3.106], [3.039, 1.906, 7.564], [2.588, 4.272, 9.061], [1.343, 10.003, 4.352], [0.963, 0.855, 9.609], [9.323, 3.025, 3.487], [9.734, 0.349, 2.376], [3.397, 1.654, 0.019], [2.316, 2.169, 4.725], [1.319, 2.452, 1.797], [6.974, 4.716, 4.541], [8.617, 3.372, 6.022], [0.171, 7.961, 2.824], [1.751, 4.385, 6.175], [4.48, 3.319, 6.051], [6.053, 0.17, 9.541], [4.864, 9.024, 1.193], [4.87, 4.556, 0.25], [5.865, 0.839, 6.732], [2.019, 9.933, 1.65], [5.931, 9.637, 4.076], [5.195, 2.806, 8.74]], "O": [[1.301, 4.432, 3.289], [3.514, 8.271, 3.367], [8.54, 6.183, 2.755], [5.658, 2.26, 1.552], [8.522, 1.302, 8.289], [1.192, 7.948, 9.379], [7.443, 9.322, 6.907], [9.375, 7.038, 0.353], [2.779, 6.661, 7.354], [9.712, 5.659, 5.045], [3.508, 6.815, 9.976], [9.182, 2.208, 0.618], [6.058, 7.01, 3.269], [5.544, 5.417, 7.958], [10.196, 5.677, 8.662], [6.993, 0.293, 1.96], [10.083, 4.579, 0.828], [3.508, 9.353, 8.948], [10.031, 1.092, 6.208], [1.499, 9.72, 7.066], [2.415, 5.055, 1.249], [9.178, 8.151, 8.304], [5.714, 7.932, 8.922], [6.705, 4.645, 1.974], [1.784, 6.862, 4.936], [3.841, 0.643, 3.078], [3.807, 10.266, 5.593], [5.165, 8.161, 6.113], [4.147, 5.912, 5.138], [6.686, 2.115, 4.149], [7.497, 4.28, 9.441], [8.822, 10.104, 10.217], [7.993, 8.488, 1.849]], "Si": [[3.352, 5.279, 10.238], [2.823, 0.551, 4.482], [5.912, 4.401, 9.134], [7.889, 3.104, 4.436], [9.869, 2.062, 2.192], [0.743, 9.57, 2.797], [4.9, 2.111, 7.14], [5.289, 3.869, 1.757], [7.065, 5.688, 3.128], [1.089, 4.265, 1.63], [10.101, 7.253, 9.227], [8.408, 10.078, 1.465], [5.442, 9.824, 5.686], [9.603, 1.163, 9.652], [3.384, 2.804, 9.053], [3.557, 9.366, 2.188], [2.809, 2.965, 6.124], [0.443, 9.906, 5.864], [9.235, 7.352, 1.902], [2.626, 5.979, 5.923], [5.07, 9.138, 9.761], [9.36, 2.282, 7.119], [1.925, 1.108, 0.695], [8.533, 8.14, 6.807]]}}, "run_times": ["melt and quench on the learned potential PET-MAD-S 1.6 (with VASP's single points, to correct its pressure), 6 runs (95 to 97 atoms): 6,098 to 6,372 s each on 4 vCPUs (AMD EPYC).", "r²SCAN+rVV10 relaxation in VASP, 6 runs (95 to 97 atoms): 153 to 319 s each on 16 vCPUs (AMD EPYC, Intel Xeon).", "r²SCAN response to a field in VASP, 4 runs (97 atoms): 592 to 985 s each on 16 vCPUs (AMD EPYC).", "r²SCAN+rVV10 force constants in VASP, 4 runs (97 atoms): 387 to 951 s each on 16 vCPUs (AMD EPYC, Intel Xeon).", "r²SCAN+rVV10 elastic constants in VASP, 6 runs (95 to 97 atoms): 512 to 832 s each on 16 vCPUs (AMD EPYC, Intel Xeon).", "HSE06 levels in VASP, 4 runs (97 atoms): 96 to 116 s each on 16 vCPUs (AMD EPYC, Intel Xeon).", "r²SCAN optical spectrum in VASP, 4 runs (97 atoms): 334 to 482 s each on 16 vCPUs (AMD EPYC, Intel Xeon)."]}